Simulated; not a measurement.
{"formula": "Pb4ZrTi3O12", "space_group": "I4mm", "property": "point defect", "of": {"defect": "O vacancy", "site": ["O", "4b", 0, 0.5, 0.0734]}, "method": {"name": "DD-RSH-CAM supercell at one k-point, with the atoms held where r²SCAN left them after a search in PBEsol, and corrected for its size", "program": "VASP 6.6.1, with our DFT code for the band gap and the permittivities, and pydefect 0.10.1 for the correction", "known_error": "Seven anion vacancies' levels were 0.2 eV from measured ones on average."}, "notes": ["Charges from +2 to −2 were calculated, in a supercell of 80 atoms whose images lie 11.1 Å apart. There, at one mean-value k-point, away from Γ, VASP relaxed eleven defect structures with PBEsol, and then, with r²SCAN, the best at each charge that the defect held. A relaxation stops, often at its first step in the second functional, once it is predicted to gain under 4 meV more in the first or 8 meV in the second, and that gain is counted. One that runs out of steps may have up to 50 meV left. The size correction (after Kumagai and Oba) uses a static permittivity of 20 to 99 by axis. Of three sites it is on the one that is lowest at a charge of +2, by 0.43 and 0.49 eV in PBEsol. Its other charges were started only there, and on another site its levels may differ. Of the five sites that O has, only three were calculated.", "The remaining notes are on the crystal's structure and ground state.", "The gap in r²SCAN is typically 20 to 30% too narrow, by our tests."], "caution": "Some of these results are doubtful; see the notes after them.", "values": {"host_band_gap_eV": 3.9, "stable_charges": [2, 1, 0], "transition_levels": [{"charges": "+2/+1", "above_valence_band_eV": 2.82, "below_conduction_band_eV": 1.09}, {"charges": "+1/0", "above_valence_band_eV": 3.46, "below_conduction_band_eV": 0.45}]}, "structure": {"cell": {"a": 7.869, "c": 8.669}, "sites": [["Pb", "8c", 0.241, 0.241, 0], ["Zr", "2a", 0, 0, 0.2853], ["Ti", "2a", 0, 0, 0.7703], ["Ti", "4b", 0, 0.5, 0.2744], ["O", "2a", 0, 0, 0.0594], ["O", "2a", 0, 0, 0.5675], ["O", "4b", 0, 0.5, 0.0734], ["O", "8d", 0.2482, 0, 0.8185], ["O", "8d", 0.2601, 0, 0.3261]], "relaxed_in": "r²SCAN", "starting_structure": "an ordered model of a disordered alloy, made by putting other elements into a structure from the Materials Project or the Crystallography Open Database and relaxing it with the learned potential PET-OMat"}, "ground_state": {"method": "r²SCAN", "program": "our DFT code", "energy_above_hull_meV_per_atom": 17, "magnetic_order": "none"}, "notes_on_the_results": {"notes": ["VASP then ran DD-RSH-CAM on three of the defect's structures and on the perfect cell, with the atoms held. Those are the states that were stable in r²SCAN or might become so, and the hybrid hasn't tested any other charge. The valence-band top is the perfect cell's highest level, moved by r²SCAN's step from its k-point to the true top, and the gap of 3.9 eV is DD-RSH-CAM's by our DFT code. These values leave out spin–orbit coupling, which narrows the ground state's gap by 0.02 eV. DD-RSH-CAM's share of exact exchange falls from 100% at short range to 17% at long range, which is the inverse of the crystal's electronic permittivity, and is half way between at 0.3 Å. Where a band edge is made of d levels whose shell isn't full, DD-RSH-CAM's gap can be far too wide: by 1 to 3 eV in the monoxides from MnO to NiO (Liu et al., 2020, J. Phys.: Condens. Matter 32, 015502). In our tests it is 0.7 eV too wide in TiO₂, whose shell is empty, and in LiCoO₂, whose cobalt has no moment, it is 6.5 eV where HSE06 gives 4.2.", "As the Fermi level rises through the gap, the defect's charge goes from +2 to +1, then 0. (+2/+1) lies 2.82 eV above the valence-band top and 1.09 eV below the conduction-band bottom. (+1/0) lies 3.46 eV above the valence-band top and 0.45 eV below the conduction-band bottom. No negative state was found to be stable in the gap.", "Counting from the valence-band top, the study from r²SCAN's energies, in HSE06's gap of 3.3 eV, has (+2/0) at 2.77 eV. That puts (+2/0) 0.56 eV below HSE06's conduction-band bottom.", "At a charge of +2, its nearest Ti (at first 1.74 Å away) moves about 0.7 Å outwards. At a charge of +1, with one unpaired electron and 87% of the atoms' spin on one Ti, its nearest Ti (at first 1.74 Å away) moves about 0.65 Å outwards. At a charge of 0, its nearest Ti (at first 1.74 Å away) moves about 0.15 Å outwards.", "At a charge of +1, DD-RSH-CAM leaves a force of 1.5 eV/Å, net of any in the perfect cell, on an atom, so that state might gain up to some tenths of an eV by relaxing."]}, "run_times": {"this_property": ["Our DFT code, r²SCAN DFPT permittivity and Born charges with their ground state (20 atoms, 75 k-points, 75-point k-mesh for the density and further k-points of its own for the field's response): 24 s on 16 vCPUs (AMD EPYC).", "Our DFT code, RPA@r²SCAN dielectric matrix at one q-point with its ground state (20 atoms, 2 k-points, 1,120 empty bands, 150 eV screening cutoff): 25 s on 16 vCPUs (AMD EPYC).", "Our DFT code, DD-RSH-CAM single point (20 atoms, 32 k-points): 49 s on 16 vCPUs (AMD EPYC).", "Our DFT code, r²SCAN single point (20 atoms, 32 k-points): 10 s on 4 vCPUs (AMD EPYC).", "Our DFT code, HSE06 single point (20 atoms, 32 k-points): 41 s on 16 vCPUs (AMD EPYC).", "Our DFT code, r²SCAN single point with band energies (20 atoms, 4×4×4 k-mesh, bands at 4 k-points): 15 s on 4 vCPUs (AMD EPYC).", "Our DFT code, r²SCAN DFPT Γ-point phonons, permittivity and Born charges with their ground state (20 atoms, 75 k-points, 75-point k-mesh for the density and further k-points of its own for the field's response): 69 s on 16 vCPUs (AMD EPYC).", "Our DFT code, r²SCAN DFPT Γ-point phonons with their ground state (20 atoms, 6×6×6 k-mesh): 2.3 min on 16 vCPUs (AMD EPYC).", "pydefect, finite-size charge corrections, 19 runs: 2 to 4 s each on 4 vCPUs, summing to 46 s.", "Its runs, timed or not, include those on the perfect crystal, and the semilocal search for the defect's structures."]}}